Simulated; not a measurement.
{"formula": "Mg5In4Ga2", "space_group": "Pbam", "property": "orbital make-up of the electronic states", "method": {"name": "r²SCAN, with Löwdin's projections of the states", "program": "our DFT code", "known_error": "In our tests on 61 crystals, our DFT code and VASP agreed within 0.05 eV on a centre and 1 point on a share nine times in ten, but another choice of orbitals often changes a share by 10 to 60% of itself, and typically moves a centre by 0.1 eV, or by 0.3 for an early metal's d and 0.7 for a metal's p."}, "notes": ["Our DFT code projects the states on free atoms' orbitals, made orthogonal by Löwdin's method, and our own script averages over energy, so counts and shares are approximate.", "A shell's centre is the mean energy of the middle 80% of its filled states, over all its element's atoms, and its marks are the means around their 10% and 90% points. Its count includes its share of the bonds, so a formally empty shell has one too.", "Energies are from the Fermi level, and states are counted down to −17 eV. A shell may have gaps between its marks, so its centre is a mean and needn't be a level. Weight in a distant band can pull a mark far out, and the centre too.", "Densities of states are of both spins, and are converged to about 5%, except beside narrow peaks and in dips. Those at the Fermi level are averaged over about 0.1 eV, so beside a steep edge they take in its tail.", "The rest of the states lies in shells that aren't named, such as most elements' outer s, or in no orbital, as between the atoms. Most metals' empty p shells aren't projected on, so their neighbours' counts and shares take in part of that weight.", "These states are calculated without spin–orbit coupling, which would split In 5p."], "structure": {"cell": {"a": 6.974, "b": 16.079, "c": 4.287}, "sites": [["Mg", "2a", 0, 0, 0], ["Mg", "4g", 0.1039, 0.4113, 0], ["Mg", "4g", 0.2315, 0.2134, 0], ["In", "4h", 0.0912, 0.8622, 0.5], ["In", "4h", 0.2012, 0.5524, 0.5], ["Ga", "4h", 0.0269, 0.3011, 0.5]], "relaxed_in": "r²SCAN", "starting_structure": "a calculated one from the Alexandria database"}, "values": {"filled_shells": {"In 5s": {"electrons_per_atom": 1.3, "centre_eV": -5.52, "lower_mark_eV": -8.8, "upper_mark_eV": -1.4}, "In 5p": {"electrons_per_atom": 2.6, "centre_eV": -3.12, "lower_mark_eV": -7.2, "upper_mark_eV": -0.6}, "Ga 4s": {"electrons_per_atom": 1.4, "centre_eV": -6.41, "lower_mark_eV": -9.1, "upper_mark_eV": -1.9}, "Ga 4p": {"electrons_per_atom": 2.9, "centre_eV": -3.0, "lower_mark_eV": -6.9, "upper_mark_eV": -0.6}}, "states_at_the_fermi_level_per_eV_per_atom": 0.32, "mean_states_per_eV_per_atom_in_ranges_from_the_fermi_level": {"−1.5 to 0 eV": 0.36, "−0.3 to 0 eV": 0.34, "0 to 0.3 eV": 0.34, "0 to 1.5 eV": 0.36}, "shares_at_the_fermi_level_percent": {"In 5p": 42, "Ga 4p": 23, "In 5s": 11, "Ga 4s": 3, "the rest": 21}, "states_at_the_fermi_level_per_eV_per_atom_of_its_element": {"In 5s": 0.094, "In 5p": 0.37, "Ga 4s": 0.06, "Ga 4p": 0.41}}, "ground_state": {"method": "r²SCAN", "program": "our DFT code", "energy_above_hull_meV_per_atom": 32, "magnetic_order": "none"}, "notes_on_the_results": {"notes": ["Within 1.5 eV of the Fermi level the density of states, per eV and atom and averaged over about 0.1 eV, is highest (0.40) at the lower end of that range. Within 1.5 eV of the Fermi level it is lowest (0.31) at −0.40 eV."]}, "run_times": {"this_property": ["Our DFT code, r²SCAN single point with density of states (22 atoms, 120 k-points, 600-point k-mesh for the density of states): 51 s on 16 vCPUs (AMD EPYC)."]}}